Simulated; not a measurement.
{"formula": "Zn2Sn2SbP3", "space_group": "C2", "property": "Seebeck coefficient against doping and temperature", "of": {"carriers": "electrons"}, "method": {"name": "Boltzmann equation at a constant relaxation time, on r²SCAN's bands with spin–orbit coupling and without rVV10", "program": "The DFT code and BoltzTraP2 26.3.1", "known_error": "In our tests on 18 doped crystals with gaps under 1 eV in r²SCAN, it missed 76 measured coefficients by 24 μV/K in the median, and nine in ten by under 100."}, "notes": ["BoltzTraP2 interpolated the bands from 537 k-points that symmetry leaves distinct, and misses further points near the edges by about 1 meV.", "Each mass is that of one parabolic band with as many electrons and the same conductivity or Seebeck coefficient. Those are of the electrons alone, and count the undoped crystal's own among them.", "The values without an axis are for grains of all orientations side by side. In so low a symmetry the axes are the conductivity's principal ones, which are found anew at each doping and temperature.", "While one sign of carrier conducts, the coefficient depends on how the relaxation time changes with energy, and not on its length. The second set of values has scattering in proportion to the density of states, which in doped crystals missed measurements by more, nearly always falling short, and sometimes had the wrong sign.", "Doping only moves the Fermi level in the static crystal's bands, which is crude at 10²¹ per cm³. Phonon drag and polarons are left out, and whether the crystal can be so doped or so heated isn't calculated.", "The remaining notes are on the crystal's structure and ground state.", "Without spin–orbit coupling, a narrow gap in r²SCAN+rVV10 of a compound of Sb, Te, Hg or Tl can be too wide as well as too narrow."], "caution": "Some of these results are doubtful; see the notes after them.", "values": {"net_doping_per_cm3": [1e+18, 1e+19, 1e+20, 1e+21], "seebeck_coefficient_microvolt_per_K": {"300 K": [-202, -107, -62, null], "600 K": [-368, -219, -130, null], "900 K": [-413, -325, -196, -112]}, "seebeck_coefficient_with_scattering_by_density_of_states_microvolt_per_K": {"300 K": [-133, 6, -6, null], "600 K": [-233, -64, -1, null], "900 K": [-304, -140, -18, 5]}, "seebeck_coefficient_by_axis_microvolt_per_K": {"best conducting": {"300 K": [-202, -108, -64, null], "600 K": [-370, -221, -132, null], "900 K": [-392, -327, -198, -113]}, "second": {"300 K": [-202, -107, -64, null], "600 K": [-370, -221, -134, null], "900 K": [-425, -331, -202, -116]}, "third": {"300 K": [-202, -105, -58, null], "600 K": [-364, -213, -121, null], "900 K": [-431, -314, -184, -102]}}, "conductivity_over_relaxation_time_1e18_per_ohm_m_s": {"300 K": [0.26, 1.9, 12, null], "600 K": [0.19, 1.6, 11, null], "900 K": [0.16, 1.2, 9.4, 61]}, "conductivity_over_relaxation_time_by_axis_1e18_per_ohm_m_s": {"best conducting": {"300 K": [0.3, 2.2, 14, null], "600 K": [0.21, 1.8, 13, null], "900 K": [0.19, 1.4, 11, 74]}, "second": {"300 K": [0.26, 1.9, 12, null], "600 K": [0.19, 1.6, 11, null], "900 K": [0.16, 1.2, 9.9, 68]}, "third": {"300 K": [0.23, 1.6, 9.4, null], "600 K": [0.16, 1.3, 8.5, null], "900 K": [0.13, 0.98, 7.3, 42]}}, "undoped_seebeck_coefficient_microvolt_per_K": {"600 K": -270, "900 K": -163}, "undoped_seebeck_coefficient_with_scattering_by_density_of_states_microvolt_per_K": {"600 K": -517, "900 K": -337}, "undoped_seebeck_coefficient_by_axis_microvolt_per_K": {"best conducting": {"600 K": -132, "900 K": -84}, "second": {"600 K": -312, "900 K": -188}, "third": {"600 K": -469, "900 K": -272}}, "undoped_conductivity_over_relaxation_time_1e18_per_ohm_m_s": {"600 K": 0.0048, "900 K": 0.083}, "undoped_conductivity_over_relaxation_time_by_axis_1e18_per_ohm_m_s": {"best conducting": {"600 K": 0.0063, "900 K": 0.11}, "second": {"600 K": 0.0046, "900 K": 0.083}, "third": {"600 K": 0.0034, "900 K": 0.059}}, "undoped_carriers_of_each_sign_per_cm3": {"600 K": 1.8e+16, "900 K": 4.3e+17}, "fermi_level_above_the_conduction_band_bottom_eV": {"300 K": [0.02, 0.13, 0.29, null], "600 K": [-0.06, 0.08, 0.26, null], "900 K": [-0.18, -0.01, 0.21, 0.5]}, "conductivity_mass_in_electron_masses": {"300 K": [0.11, 0.15, 0.24, null], "600 K": [0.15, 0.18, 0.26, null], "900 K": [0.22, 0.23, 0.3, 0.46]}, "seebeck_mass_in_electron_masses": {"300 K": [0.098, 0.18, 0.46, null], "600 K": [0.19, 0.26, 0.54, null], "900 K": [0.37, 0.42, 0.67, 1.4]}, "highest_power_factor_over_relaxation_time_1e10_W_per_m_K2_s": {"300 K": 11, "600 K": 41, "900 K": 76}, "doping_at_that_power_factor_per_cm3": {"300 K": 7e+20, "600 K": 8e+20, "900 K": 1e+21}, "seebeck_coefficient_at_that_power_factor_microvolt_per_K": {"300 K": -47, "600 K": -86, "900 K": -112}, "with_a_coefficient_of_at_least_100_microvolt_per_K": {"highest_power_factor_over_relaxation_time_1e10_W_per_m_K2_s": {"300 K": 3.1, "600 K": 30}, "doping_at_that_power_factor_per_cm3": {"300 K": 2e+19, "600 K": 4e+20}, "seebeck_coefficient_at_that_power_factor_microvolt_per_K": {"300 K": -100, "600 K": -100}}, "gap_of_these_bands_eV": 0.64}, "structure": {"cell": {"a": 12.957, "b": 5.784, "c": 5.799, "beta": 116.56}, "sites": [["Zn", "4c", 0.1353, 0, 0.8619], ["Sn", "4c", 0.1284, 0.5349, 0.3912], ["Sb", "2a", 0, 0.2332, 0], ["P", "2b", 0, 0.7947, 0.5], ["P", "4c", 0.25, 0.2703, 0.7678]], "relaxed_in": "r²SCAN+rVV10", "starting_structure": "a calculated one from the Open Quantum Materials Database"}, "ground_state": {"method": "r²SCAN+rVV10", "program": "dft", "energy_above_hull_meV_per_atom": 32, "magnetic_order": "none"}, "notes_on_the_results": {"notes": ["The undoped crystal's own electrons and holes change the coefficient by 10 μV/K or more up to 10¹⁸ per cm³ at 900 K, and the second set's often at heavier doping and lower temperature too. Those values hang on the gap, and on giving electrons and holes the same relaxation time. r²SCAN usually makes a gap too narrow. HSE06 gives these bands a gap of 1.00 eV.", "The bands have a gap of 0.64 eV, against a gap of 0.70 eV without spin–orbit coupling.", "Within 0.3 eV of their bottom, the conduction bands have minima at Γ (one valley) and at the zone-boundary point k = (0.5, 0.5, −0.5) (2 valleys, 0.15 eV higher). Here k is in the reciprocal axes of the conventional cell. Valleys with a barrier of under 15 meV between them count as one.", "The undoped values hang on the gap, and the coefficient above all on the assumption that electrons and holes have the same relaxation time. At 600 K they hold only for a perfect crystal, since a real one's defects can outnumber so few carriers. At 300 K the gap is too wide for the sums to give them.", "A null Seebeck coefficient at one doping is where the Fermi level would lie over 0.5 eV beyond the gap, which wasn't calculated.", "The highest power factor is sought among the dopings of 10¹⁷ to 10²¹ per cm³ that give the coefficient the carriers' own sign, and leave the Fermi level within 0.5 eV of the gap. At 300, 600 and 900 K it is still rising at one of those limits. At 300 and 600 K its coefficient is under 100 μV/K in size, so the carriers' own conduction of heat would leave a poor thermoelectric."]}, "run_times": {"this_property": ["r²SCAN single point, 2 runs (8 atoms): 7 s (48 k-points) and 11 s (200 k-points) on 4 vCPUs (AMD EPYC).", "r²SCAN single point with band energies (8 atoms, 128 k-points, bands at 194 k-points): 10 s on 16 vCPUs (AMD EPYC).", "r²SCAN single point with band energies (8 atoms, 128 k-points, bands at 5 k-points): 9 s on 4 vCPUs (AMD EPYC).", "r²SCAN+SOC single point with band energies, 4 runs (8 atoms, 96 k-points): from 23 s (bands at 58 k-points) to 69 s (bands at 233 k-points) on 16 vCPUs (AMD EPYC), summing to 2.8 min.", "BoltzTraP2, band interpolation and Boltzmann transport (8 atoms, 14 bands, 537 irreducible k-points): 31 s on 4 vCPUs (AMD EPYC).", "BoltzTraP2, band interpolation and search for valleys (8 atoms, 14 bands, 537 irreducible k-points): 29 s on 4 vCPUs (AMD EPYC).", "Together these used 54 vCPU-minutes."]}}